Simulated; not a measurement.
{"formula": "GdBiI6", "space_group": "C2", "property": "magnetic ground state among collinear orders", "method": {"name": "r²SCAN+rVV10", "program": "dft", "known_error": "On compounds whose moments are Gd's in our tests, it told rightly whether a magnet has a net moment or is an antiferromagnet in 74 of 88, and gave a net moment to 14 of the 68 antiferromagnets. Its competing phases and elements may have used any of our builds. Put on one zero, their energies agreed within 0.13 meV per atom in nine of ten, but about one magnetic run in fifty ended in another state."}, "notes": ["The moments are spins alone, and a site's is that within a sphere whose radius is about 0.4 of its atom's shortest bond.", "The values with spin–orbit coupling rest on a further run, with no atom moved and the spins started along c. All the others leave it out.", "Without spin–orbit coupling, the gap in r²SCAN+rVV10 of a compound of Pb, Bi or Po can be far wider than the real one, as it is in PbTe and Bi₂Te₃.", "With spin–orbit coupling a gap in r²SCAN+rVV10 is usually too narrow, so it needn't be nearer the real one than the gap without."], "caution": "Some of these results are doubtful; see the notes after them.", "values": {"magnetic_order": "ferromagnetic", "kind_of_order_is_decided_in_this_method": false, "net_moment_μB_per_formula_unit": 7.0, "magnetisation_T": 0.24, "site_moments_μB": {"Gd": 7.01}, "with_spin_orbit": {"sizes_of_spin_moments_μB": {"Gd": 6.98}, "net_spin_moment_μB_per_formula_unit": 6.98}, "without_it_on_the_same_k_points": {"sizes_of_spin_moments_μB": {"Gd": 7.01}, "net_spin_moment_μB_per_formula_unit": 7.0}, "list_of_orders": [{"order": "spins opposed in none of the Gd–Gd pairs at 7.42 Å and half at 7.57 Å", "energy_meV_per_magnetic_atom": -0.1}, {"order": "spins opposed in all of the Gd–Gd pairs at 7.42 Å and all at 7.57 Å", "energy_meV_per_magnetic_atom": -0.1}, {"order": "spins opposed in all of the Gd–Gd pairs at 7.42 Å and half at 7.57 Å", "energy_meV_per_magnetic_atom": -0.1}, {"order": "spins opposed in all of the Gd–Gd pairs at 7.42 Å and none at 7.57 Å", "energy_meV_per_magnetic_atom": -0.1}, {"order": "parallel spins", "energy_meV_per_magnetic_atom": 0}]}, "structure": {"cell": {"a": 7.568, "b": 13.101, "c": 7.423, "beta": 109.69}, "sites": [["Gd", "2a", 0, 0, 0], ["Bi", "2a", 0, 0.6667, 0], ["I", "4c", 0.2447, 0.8351, 0.2568], ["I", "4c", 0.246, 0.0012, 0.7473], ["I", "4c", 0.25, 0.1638, 0.2531]], "relaxed_in": "r²SCAN+rVV10", "starting_structure": "a calculated one from the Open Quantum Materials Database"}, "ground_state": {"method": "r²SCAN+rVV10", "program": "dft", "energy_above_hull_meV_per_atom": 4}, "notes_on_the_results": {"notes": ["By their coarse meshes of k-points, the list's energies can be several meV off.", "The magnetic order is undecided, since the lowest states are too close to rank with confidence. One of them has opposed spins and no net moment, and the values are for another. The spins lie 7.4 Å or more apart and hardly couple, so they would be paramagnetic at all but the lowest temperatures.", "No state is clearly lower than this one, of those found from six collinear starts. The list's distances and energies, per Gd, are from rougher runs with fewer k-points, on the structure relaxed from parallel spins. With the full k-points, and relaxed only where that promised a gain, the best other state lies 0.1 meV per Gd lower. That is so slight that parallel spins are shown by convention. The list leaves out further states, from −0.1 up."]}}